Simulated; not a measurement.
{"formula": "CsCu3Zn2V2O10Cl", "space_group": "C2", "property": "band gap", "method": {"name": "HSE06, without phonons or spin–orbit coupling", "program": "dft", "known_error": "In our tests on nine magnetic oxides of copper, HSE06's gap was always wider than the measured one, by 1.4 eV on average."}, "notes": ["Whether the gap is direct is judged in the zone of the magnetic cell, which is twice as large as the crystal's primitive cell and folds its bands.", "Excitations within a partly filled d shell can absorb light far below this gap.", "The remaining notes are on the crystal's structure and ground state.", "r²SCAN can choose the wrong magnetic order, or give one to a crystal that really has none."], "caution": "The crystal's structure or ground state is in some doubt; see the notes after the results.", "structure": {"cell": {"a": 10.93, "b": 6.388, "c": 8.469, "beta": 90.07}, "sites": [["Cs", "2a", 0, 0, 0], ["Cu", "2b", 0, 0.5291, 0.5], ["Cu", "4c", 0.2463, 0.7613, 0.4999], ["Zn", "4c", 0.1671, 0.5068, 0.2255], ["V", "4c", 0.1683, 0.5073, 0.801], ["O", "4c", 0.0175, 0.5093, 0.7388], ["O", "4c", 0.1675, 0.5073, 0.464], ["O", "4c", 0.1711, 0.507, 0.9981], ["O", "4c", 0.2425, 0.2835, 0.7354], ["O", "4c", 0.2429, 0.7306, 0.7353], ["Cl", "2b", 0, 0.9559, 0.5]], "relaxed_in": "r²SCAN", "starting_structure": "a calculated one from the Open Quantum Materials Database"}, "values": {"band_gap_eV": 3.21, "gap_type": "indirect", "least_direct_gap_eV": 3.37, "sizes_of_the_largest_moments_within_atomic_spheres_μB": {"Cu": 0.72}}, "ground_state": {"method": "r²SCAN", "program": "dft", "energy_above_hull_meV_per_atom": 17, "band_gap_eV": 1.07, "magnetic_order": "antiferromagnetic", "kind_of_order_is_decided_in_this_method": false}, "notes_on_the_results": {"notes": ["The remaining notes are on the crystal's structure and ground state.", "The crystal's relaxation began in space group P-3m1 with 19 atoms in the primitive cell, and didn't keep that symmetry.", "The magnetic order is undecided, since the lowest states are too close to rank with confidence."]}, "run_times": {"this_property": ["HSE06 single point with band energies (38 atoms, 18 k-points, bands at 6 k-points, spin-polarised): 1.8 min on 32 vCPUs (Intel Xeon)."]}}